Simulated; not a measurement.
{"formula": "Pd14InGa", "space_group": "P4/mmm", "property": "electric field gradients and quadrupole couplings", "method": {"name": "r²SCAN", "program": "our DFT code", "known_error": "In our tests on 74 crystals, 83 quadrupole couplings of various elements lay typically 10% from the measured ones, and within 25% four times in five, though small ones can be far off."}, "notes": ["The gradients are for atoms at rest. Vzz is the tensor's principal value of largest size. A coupling is the size of eQVzz/h, for the isotope's tabulated quadrupole moment Q (Stone, IAEA, INDC(NDS)-0833, 2021). A site's number counts its element's sites in the structure's order.", "Spin–orbit coupling is left out, which can move the gradients at and beside In. In our tests it moved some heavy elements' by next to nothing, and Bi's in Bi₂Se₃ by over half."], "caution": "Some of these results are doubtful; see the notes after them.", "structure": {"cell": {"a": 5.592, "c": 7.728}, "sites": [["Pd", "1a", 0, 0, 0], ["Pd", "1c", 0.5, 0.5, 0], ["Pd", "2e", 0, 0.5, 0.5], ["Pd", "2f", 0, 0.5, 0], ["Pd", "8r", 0.2532, 0.2532, 0.2527], ["In", "1b", 0, 0, 0.5], ["Ga", "1d", 0.5, 0.5, 0.5]], "relaxed_in": "r²SCAN", "starting_structure": "a calculated one from the Alexandria database"}, "values": {"sites": {"Pd1": {"Vzz_1e21_V_per_m2": -3.13, "asymmetry": 0.0, "isotope": "105Pd", "quadrupole_coupling_size_MHz": 50.0, "highest_NQR_line_MHz": 15.0}, "Pd2": {"Vzz_1e21_V_per_m2": -3.46, "asymmetry": 0.0, "isotope": "105Pd", "quadrupole_coupling_size_MHz": 55.3, "highest_NQR_line_MHz": 16.6}, "Pd3": {"Vzz_1e21_V_per_m2": -2.9, "asymmetry": 0.11, "isotope": "105Pd", "quadrupole_coupling_size_MHz": 46.3, "highest_NQR_line_MHz": 13.8}, "Pd4": {"Vzz_1e21_V_per_m2": null}, "Pd5": {"Vzz_1e21_V_per_m2": 1.78, "asymmetry": 0.28, "isotope": "105Pd", "quadrupole_coupling_size_MHz": 28.4, "highest_NQR_line_MHz": 8.39}, "In": {"Vzz_1e21_V_per_m2": -1.32, "asymmetry": 0.0, "isotope": "115In", "quadrupole_coupling_size_MHz": 24.7, "highest_NQR_line_MHz": 4.12}, "Ga": {"Vzz_1e21_V_per_m2": -1.61, "asymmetry": 0.0, "Vzz_axis": "along c", "isotope": "69Ga", "quadrupole_coupling_size_MHz": 6.64, "highest_NQR_line_MHz": 3.32}}}, "ground_state": {"method": "r²SCAN", "program": "our DFT code", "energy_above_hull_meV_per_atom": 17, "magnetic_order": "none"}, "notes_on_the_results": {"notes": ["In 10²¹ V/m², Vzz comes out as −0.15 (asymmetry 0.63) at Pd4. That isn't given as a value, since it changes much with the k-points.", "By Löwdin's projections, Ga's p orbital along the axis of Vzz holds 0.74 electrons, and the two across it 0.68 each on average. These counts move charge from anions to cations, so they compare only between sites with like neighbours, and to about 0.03 electron. In our tests an imbalance of under 0.2 electron followed the gradient poorly.", "The gradient at Pd1, Pd2, Pd3 and Pd5 is what is left of large parts that cancel. In our repeats of gradients over 0.3 × 10²¹ V/m² that passed our other checks, our DFT code's and VASP's sizes differed by over a quarter at 3 of 36 sites of Pd and 12 of 55 of Pt.", "At Pd1, Pd2, Pd3, Pd5 and In, a coarser mesh of k-points may change the gradient by up to a quarter, or by 0.04 × 10²¹ V/m² where it is small."]}, "run_times": {"this_property": ["Our DFT code, r²SCAN single point with electric field gradients (16 atoms, 768 k-points): 26 s on 16 vCPUs (Intel Xeon).", "Our DFT code, r²SCAN single point with electric field gradients (16 atoms, 392 k-points): 54 s on 4 vCPUs (Intel Xeon).", "Our DFT code, r²SCAN single point (16 atoms, 864 k-points): 39 s on 16 vCPUs (Intel Xeon).", "Together these used 21 vCPU-minutes."]}}